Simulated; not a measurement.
{"formula": "BaNi2P4", "space_group": "I4/mmm", "property": "a calculation that gave no result", "of": {"calculation": "the Boltzmann equation for a metal", "settings": {"spin-orbit": false, "functional": "r2SCAN"}}, "method": {"name": "An attempt at harmonic phonons and their coupling to the electrons by linear response in r²SCAN, without spin–orbit coupling, and then at the Boltzmann equation", "program": "dft"}, "structure": {"cell": {"a": 6.538, "c": 5.744}, "sites": [["Ba", "2a", 0, 0, 0], ["Ni", "4d", 0, 0.5, 0.25], ["P", "8j", 0.257, 0.5, 0]], "relaxed_in": "r²SCAN", "starting_structure": "a calculated one from the Materials Project"}, "ground_state": {"method": "r²SCAN", "program": "dft", "energy_above_hull_meV_per_atom": 0, "magnetic_order": "none"}, "notes_on_the_results": {"notes": ["It was stopped before it finished."]}, "run_times": {"this_calculation": ["r²SCAN single point, 2 runs (7 atoms): 5 s (72 k-points) and 17 s (9×9×9 k-mesh) on 4 vCPUs (Intel Xeon).", "r²SCAN relaxation (7 atoms, 7×7×7 k-mesh, 2 steps): 16 s on 4 vCPUs (Intel Xeon).", "r²SCAN DFPT electron–phonon coupling with its ground state, Boltzmann resistivity and Eliashberg equations, completed despite an imaginary phonon, 2 runs (7 atoms): 6.2 min (6×6×6 k-mesh, 3×3×3 q-mesh, 18×18×18 fine k- and q-mesh) and 1.7 h (432 k-points, 16-point q-mesh, 8,192-point fine k- and q-mesh) on 60 vCPUs (Intel Xeon).", "r²SCAN DFPT electron–phonon coupling with its ground state, Boltzmann resistivity and Eliashberg equations, stopped early after an imaginary phonon (7 atoms, 360 k-points, 45-point q-mesh): 8.1 h on 60 vCPUs (AMD EPYC).", "Together these used 593 vCPU-hours."]}}